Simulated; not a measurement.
{"series": "interstitial H in a stack of SiO₂ on Si(110), by its depth at interface 1, Si(110) under SiO₂", "what_changes": "its depth, and with it the local bonds and strain, and the potential of any built-in field, which in a glass is an accident of this small cell", "about": "These values are gathered from the members' own records, and the series may have further members that aren't given here. A pair of members is compared in the methods that have both. The methods disagree on it if two put it in opposite orders, each by more than any stated margin, and it's otherwise too close to tell if one is within that margin. Signs are counted likewise. A percentage is null where the mean size is within the margin. Agreement between methods doesn't show that they're right.", "quantities": [{"quantity": "the formation energy of charge −1, in eV, with atoms exchanged with their elements and the Fermi level at the valence edge of Si", "methods_and_checks": ["Plane-wave PAW DFT, with waves that fade out about a cutoff of 510 eV and end at 561, the one k-point (¼, ¼, ¼) and 0.01 eV of Gaussian smearing. The meta-GGA r²SCAN and the screened hybrid HSE06 each relaxed all the atoms, at a fixed lattice. Each cell is a periodic stack of 200 to 350 atoms or so, and a charge's images are corrected for in a model of layered dielectrics. Each charge has the lowest form that a search found near that site with the charge kept at the defect. Where a level lies outside the stack's gap, one of its charges is only metastable, and may lie several eV over a form that gives its carrier to the bands. A layer's band edges are calculated apart, in the same functional on a k-mesh, and lined up by the potential at its inner atoms. They are the bulk material's, and lack a thin layer's confinement, though a monolayer's are those of the lone sheet. A crystal's have r²SCAN's shift from spin–orbit coupling, which nothing else has, and a glass's lie in the tails of its bands. Against 10 measured levels of dangling bonds at Si and SiC under SiO₂, HSE06 was 0.58 eV off on average (28% of the gap). That failed our check, as it did no better between like cases than predicting no change. On Si its +1/0 levels were on average 0.31 eV too low (28%), and its 0/−1 levels 0.13 eV too high (12%). On SiC those of a C adatom over a second-layer C, which may not be the measured centre, were 2.01 eV too high (62%). Against 46 measured levels of main-group defects in bulk crystals, placed in the middle of such stacks' channels, HSE06 gave a value for 43, and was 0.13 eV off on average (7% of the gap). That missed our marks, but beat predicting no change between like cases. Against 24 measured levels of transition metals placed likewise, HSE06 was 0.18 eV off on average (13% of the gap). That passed our check. Against 9 measured levels in insulators, which are less surely assigned, HSE06 gave a value for 7, and was 0.54 eV off on average (8% of the insulator's calculated gap), mostly too low. That missed our marks, but beat predicting no change between like cases. Against 36 measured valence offsets at insulators, HSE06 was 0.73 eV off on average (36% of their size), mostly too low. That missed our marks, but beat predicting no change between like cases. HSE06's isotropic hyperfine couplings were a median of 22% from 9 measured ones. That missed our marks, but beat predicting no change between like cases."], "members": [{"member": "8.4 Å into the Si from interface 1, Si(110) under SiO₂ (started beside Si64)", "HSE06": 2.45, "HISS": 2.83, "r²SCAN": 2.2}, {"member": "2.6 Å into the Si from interface 1, Si(110) under SiO₂ (started beside Si101)", "HSE06": 2.34, "HISS": 2.7, "r²SCAN": 2.1}, {"member": "2.6 Å into the Si from interface 1, Si(110) under SiO₂ (started beside Si112)", "HSE06": 2.36, "HISS": 2.73, "r²SCAN": 2.12}, {"member": "0.3 Å into the Si from interface 1, Si(110) under SiO₂ (started beside O176)", "note": "In HSE06's charge 0 the defect's rebonding has left Si119 short of a bond, about 4 Å away and 1.1 Å into the Si from interface 1, Si(110) under SiO₂. In charge 0 an unpaired electron is centred there. A carrier on such an atom counts as staying at the defect, but the place given and the model of the images don't follow it there. ", "HSE06": 2.07, "HISS": 2.39, "r²SCAN": 1.74}, {"member": "1.1 Å into the amorphous SiO₂ from interface 1, Si(110) under SiO₂ (started beside O177)", "note": "In HSE06's charge 0 and −1 the defect's rebonding has left Si101 short of a bond, about 5 Å away and 3.0 Å into the Si from interface 1, Si(110) under SiO₂. In charge 0 an unpaired electron is centred there. A carrier on such an atom counts as staying at the defect, but the place given and the model of the images don't follow it there. ", "HSE06": 2.1, "HISS": 2.43, "r²SCAN": 1.73}, {"member": "1.3 Å into the amorphous SiO₂ from interface 1, Si(110) under SiO₂ (started beside O161)", "HSE06": 2.26, "HISS": 2.58, "r²SCAN": 1.91}, {"member": "3.9 Å into the amorphous SiO₂ from interface 1, Si(110) under SiO₂ (started beside O209)", "note": "In HSE06's charge −1 the defect's rebonding has left Si113 short of a bond, about 5 Å away and 0.8 Å into the Si from interface 1, Si(110) under SiO₂. A carrier on such an atom counts as staying at the defect, but the place given and the model of the images don't follow it there. ", "HSE06": 1.89, "HISS": 2.15, "r²SCAN": 1.53}], "agreement": {"margin": 0.05, "all methods": {"on_each_member's_sign": {"agree": 7, "disagree": 0}, "on_each_pair's_order": {"agree": 19, "disagree": 0, "too_close_to_tell": 2}}, "HISS against HSE06": {"on_each_member's_sign": {"agree": 7, "disagree": 0}, "on_each_pair's_order": {"agree": 19, "disagree": 0, "too_close_to_tell": 2}, "mean_difference": 0.334, "mean_absolute_difference_as_percent_of_the_mean_size": 15.1, "mean_absolute_difference_in_changes_between_members_as_percent_of_their_mean_size": 20.0}, "r²SCAN against HSE06": {"on_each_member's_sign": {"agree": 7, "disagree": 0}, "on_each_pair's_order": {"agree": 19, "disagree": 0, "too_close_to_tell": 2}, "mean_difference": -0.306, "mean_absolute_difference_as_percent_of_the_mean_size": 13.8, "mean_absolute_difference_in_changes_between_members_as_percent_of_their_mean_size": 29.2}}}, {"quantity": "the level +1/−1, in eV over the valence edge of Si", "methods_and_checks": ["Plane-wave PAW DFT, with waves that fade out about a cutoff of 510 eV and end at 561, the one k-point (¼, ¼, ¼) and 0.01 eV of Gaussian smearing. The meta-GGA r²SCAN and the screened hybrid HSE06 each relaxed all the atoms, at a fixed lattice. Each cell is a periodic stack of 200 to 350 atoms or so, and a charge's images are corrected for in a model of layered dielectrics. Each charge has the lowest form that a search found near that site with the charge kept at the defect. Where a level lies outside the stack's gap, one of its charges is only metastable, and may lie several eV over a form that gives its carrier to the bands. A layer's band edges are calculated apart, in the same functional on a k-mesh, and lined up by the potential at its inner atoms. They are the bulk material's, and lack a thin layer's confinement, though a monolayer's are those of the lone sheet. A crystal's have r²SCAN's shift from spin–orbit coupling, which nothing else has, and a glass's lie in the tails of its bands. Against 10 measured levels of dangling bonds at Si and SiC under SiO₂, HSE06 was 0.58 eV off on average (28% of the gap). That failed our check, as it did no better between like cases than predicting no change. On Si its +1/0 levels were on average 0.31 eV too low (28%), and its 0/−1 levels 0.13 eV too high (12%). On SiC those of a C adatom over a second-layer C, which may not be the measured centre, were 2.01 eV too high (62%). Against 46 measured levels of main-group defects in bulk crystals, placed in the middle of such stacks' channels, HSE06 gave a value for 43, and was 0.13 eV off on average (7% of the gap). That missed our marks, but beat predicting no change between like cases. Against 24 measured levels of transition metals placed likewise, HSE06 was 0.18 eV off on average (13% of the gap). That passed our check. Against 9 measured levels in insulators, which are less surely assigned, HSE06 gave a value for 7, and was 0.54 eV off on average (8% of the insulator's calculated gap), mostly too low. That missed our marks, but beat predicting no change between like cases. Against 36 measured valence offsets at insulators, HSE06 was 0.73 eV off on average (36% of their size), mostly too low. That missed our marks, but beat predicting no change between like cases. HSE06's isotropic hyperfine couplings were a median of 22% from 9 measured ones. That missed our marks, but beat predicting no change between like cases."], "members": [{"member": "in charge +1, 7.8 Å into the Si from interface 1, Si(110) under SiO₂; in charge −1, 8.4 Å into the Si from interface 1, Si(110) under SiO₂ (started beside Si64)", "HSE06": 0.79, "HISS": 1.07, "TASK": 0.63, "r²SCAN": 0.57}, {"member": "in charge +1, 1.7 Å into the Si from interface 1, Si(110) under SiO₂; in charge −1, 2.6 Å into the Si from interface 1, Si(110) under SiO₂ (started beside Si112)", "HSE06": 1.0, "HISS": 1.29, "TASK": 0.86, "r²SCAN": 0.78}, {"member": "in charge +1, 1.3 Å into the Si from interface 1, Si(110) under SiO₂; in charge −1, 2.6 Å into the Si from interface 1, Si(110) under SiO₂ (started beside Si101)", "HSE06": 0.93, "HISS": 1.21, "TASK": 0.79, "r²SCAN": 0.72}, {"member": "in charge +1, 0.1 Å into the amorphous SiO₂ from interface 1, Si(110) under SiO₂; in charge −1, 0.3 Å into the Si from interface 1, Si(110) under SiO₂ (started beside O176)", "note": "In HSE06's charge 0 the defect's rebonding has left Si119 short of a bond, about 4 Å away and 1.1 Å into the Si from interface 1, Si(110) under SiO₂. In charge 0 an unpaired electron is centred there. A carrier on such an atom counts as staying at the defect, but the place given and the model of the images don't follow it there. ", "HSE06": 0.93, "HISS": 1.2, "r²SCAN": 0.67}, {"member": "in charge +1, 0.6 Å into the Si from interface 1, Si(110) under SiO₂; in charge −1, 1.1 Å into the amorphous SiO₂ from interface 1, Si(110) under SiO₂ (started beside O177)", "note": "In HSE06's charge 0 and −1 the defect's rebonding has left Si101 short of a bond, about 5 Å away and 3.0 Å into the Si from interface 1, Si(110) under SiO₂. In charge 0 an unpaired electron is centred there. A carrier on such an atom counts as staying at the defect, but the place given and the model of the images don't follow it there. ", "HSE06": 0.83, "TASK": 0.52, "r²SCAN": 0.55}, {"member": "in charge +1, 0.1 Å into the amorphous SiO₂ from interface 1, Si(110) under SiO₂; in charge −1, 1.3 Å into the amorphous SiO₂ from interface 1, Si(110) under SiO₂ (started beside O161)", "HSE06": 1.01, "HISS": 1.28, "TASK": 0.7, "r²SCAN": 0.72}, {"member": "in charge +1, 6.1 Å into the amorphous SiO₂ from interface 1, Si(110) under SiO₂; in charge −1, 3.9 Å into the amorphous SiO₂ from interface 1, Si(110) under SiO₂ (started beside O209)", "note": "In HSE06's charge −1 the defect's rebonding has left Si113 short of a bond, about 5 Å away and 0.8 Å into the Si from interface 1, Si(110) under SiO₂. A carrier on such an atom counts as staying at the defect, but the place given and the model of the images don't follow it there. ", "HSE06": 0.58, "HISS": 0.8, "TASK": -0.1, "r²SCAN": 0.21}]}, {"quantity": "the level 0/−1, in eV over the valence edge of Si", "methods_and_checks": ["Plane-wave PAW DFT, with waves that fade out about a cutoff of 510 eV and end at 561, the one k-point (¼, ¼, ¼) and 0.01 eV of Gaussian smearing. The meta-GGA r²SCAN and the screened hybrid HSE06 each relaxed all the atoms, at a fixed lattice. Each cell is a periodic stack of 200 to 350 atoms or so, and a charge's images are corrected for in a model of layered dielectrics. Each charge has the lowest form that a search found near that site with the charge kept at the defect. Where a level lies outside the stack's gap, one of its charges is only metastable, and may lie several eV over a form that gives its carrier to the bands. A layer's band edges are calculated apart, in the same functional on a k-mesh, and lined up by the potential at its inner atoms. They are the bulk material's, and lack a thin layer's confinement, though a monolayer's are those of the lone sheet. A crystal's have r²SCAN's shift from spin–orbit coupling, which nothing else has, and a glass's lie in the tails of its bands. Against 10 measured levels of dangling bonds at Si and SiC under SiO₂, HSE06 was 0.58 eV off on average (28% of the gap). That failed our check, as it did no better between like cases than predicting no change. On Si its +1/0 levels were on average 0.31 eV too low (28%), and its 0/−1 levels 0.13 eV too high (12%). On SiC those of a C adatom over a second-layer C, which may not be the measured centre, were 2.01 eV too high (62%). Against 46 measured levels of main-group defects in bulk crystals, placed in the middle of such stacks' channels, HSE06 gave a value for 43, and was 0.13 eV off on average (7% of the gap). That missed our marks, but beat predicting no change between like cases. Against 24 measured levels of transition metals placed likewise, HSE06 was 0.18 eV off on average (13% of the gap). That passed our check. Against 9 measured levels in insulators, which are less surely assigned, HSE06 gave a value for 7, and was 0.54 eV off on average (8% of the insulator's calculated gap), mostly too low. That missed our marks, but beat predicting no change between like cases. Against 36 measured valence offsets at insulators, HSE06 was 0.73 eV off on average (36% of their size), mostly too low. That missed our marks, but beat predicting no change between like cases. HSE06's isotropic hyperfine couplings were a median of 22% from 9 measured ones. That missed our marks, but beat predicting no change between like cases."], "members": [{"member": "in charge 0, 7.7 Å into the Si from interface 1, Si(110) under SiO₂; in charge −1, 8.4 Å into the Si from interface 1, Si(110) under SiO₂ (started beside Si64)", "note": "In HSE06 these two charges are never the lowest together.", "HSE06": 0.61, "HISS": 0.9, "TASK": 0.52, "r²SCAN": 0.48}, {"member": "in charge 0, 2.2 Å into the Si from interface 1, Si(110) under SiO₂; in charge −1, 2.6 Å into the Si from interface 1, Si(110) under SiO₂ (started beside Si101)", "note": "In HSE06 these two charges are never the lowest together.", "HSE06": 0.62, "HISS": 0.93, "TASK": 0.51, "r²SCAN": 0.49}, {"member": "in charge 0, 1.5 Å into the Si from interface 1, Si(110) under SiO₂; in charge −1, 2.6 Å into the Si from interface 1, Si(110) under SiO₂ (started beside Si112)", "note": "In HSE06 these two charges are never the lowest together.", "HSE06": 0.71, "HISS": 1.06, "TASK": 0.55, "r²SCAN": 0.58}, {"member": "in charge 0, 0.3 Å into the Si from interface 1, Si(110) under SiO₂; in charge −1, 0.3 Å into the Si from interface 1, Si(110) under SiO₂ (started beside O176)", "note": "In HSE06 these two charges are never the lowest together. In HSE06's charge 0 the defect's rebonding has left Si119 short of a bond, about 4 Å away and 1.1 Å into the Si from interface 1, Si(110) under SiO₂. In charge 0 an unpaired electron is centred there. A carrier on such an atom counts as staying at the defect, but the place given and the model of the images don't follow it there. ", "HSE06": 0.58, "HISS": 0.91, "r²SCAN": 0.35}, {"member": "in charge 0, 0.2 Å into the Si from interface 1, Si(110) under SiO₂; in charge −1, 1.3 Å into the amorphous SiO₂ from interface 1, Si(110) under SiO₂ (started beside O161)", "note": "In HSE06 these two charges are never the lowest together.", "HSE06": 0.61, "HISS": 0.94, "r²SCAN": 0.37}, {"member": "in charge 0, 1.3 Å into the amorphous SiO₂ from interface 1, Si(110) under SiO₂; in charge −1, 1.1 Å into the amorphous SiO₂ from interface 1, Si(110) under SiO₂ (started beside O177)", "note": "In HSE06 these two charges are never the lowest together. In HSE06's charge 0 and −1 the defect's rebonding has left Si101 short of a bond, about 5 Å away and 3.0 Å into the Si from interface 1, Si(110) under SiO₂. In charge 0 an unpaired electron is centred there. A carrier on such an atom counts as staying at the defect, but the place given and the model of the images don't follow it there. ", "HISS": 0.98, "r²SCAN": 0.41}, {"member": "in charge 0, 4.4 Å into the amorphous SiO₂ from interface 1, Si(110) under SiO₂; in charge −1, 3.9 Å into the amorphous SiO₂ from interface 1, Si(110) under SiO₂ (started beside O209)", "note": "In HSE06 these two charges are never the lowest together. In HSE06's charge −1 the defect's rebonding has left Si113 short of a bond, about 5 Å away and 0.8 Å into the Si from interface 1, Si(110) under SiO₂. A carrier on such an atom counts as staying at the defect, but the place given and the model of the images don't follow it there. ", "HSE06": -0.43, "HISS": -0.16, "TASK": -0.87, "r²SCAN": -0.73}]}, {"quantity": "the formation energy of charge +1, in eV, with atoms exchanged with their elements and the Fermi level at the valence edge of Si", "methods_and_checks": ["Plane-wave PAW DFT, with waves that fade out about a cutoff of 510 eV and end at 561, the one k-point (¼, ¼, ¼) and 0.01 eV of Gaussian smearing. The meta-GGA r²SCAN and the screened hybrid HSE06 each relaxed all the atoms, at a fixed lattice. Each cell is a periodic stack of 200 to 350 atoms or so, and a charge's images are corrected for in a model of layered dielectrics. Each charge has the lowest form that a search found near that site with the charge kept at the defect. Where a level lies outside the stack's gap, one of its charges is only metastable, and may lie several eV over a form that gives its carrier to the bands. A layer's band edges are calculated apart, in the same functional on a k-mesh, and lined up by the potential at its inner atoms. They are the bulk material's, and lack a thin layer's confinement, though a monolayer's are those of the lone sheet. A crystal's have r²SCAN's shift from spin–orbit coupling, which nothing else has, and a glass's lie in the tails of its bands. Against 10 measured levels of dangling bonds at Si and SiC under SiO₂, HSE06 was 0.58 eV off on average (28% of the gap). That failed our check, as it did no better between like cases than predicting no change. On Si its +1/0 levels were on average 0.31 eV too low (28%), and its 0/−1 levels 0.13 eV too high (12%). On SiC those of a C adatom over a second-layer C, which may not be the measured centre, were 2.01 eV too high (62%). Against 46 measured levels of main-group defects in bulk crystals, placed in the middle of such stacks' channels, HSE06 gave a value for 43, and was 0.13 eV off on average (7% of the gap). That missed our marks, but beat predicting no change between like cases. Against 24 measured levels of transition metals placed likewise, HSE06 was 0.18 eV off on average (13% of the gap). That passed our check. Against 9 measured levels in insulators, which are less surely assigned, HSE06 gave a value for 7, and was 0.54 eV off on average (8% of the insulator's calculated gap), mostly too low. That missed our marks, but beat predicting no change between like cases. Against 36 measured valence offsets at insulators, HSE06 was 0.73 eV off on average (36% of their size), mostly too low. That missed our marks, but beat predicting no change between like cases. HSE06's isotropic hyperfine couplings were a median of 22% from 9 measured ones. That missed our marks, but beat predicting no change between like cases."], "members": [{"member": "7.8 Å into the Si from interface 1, Si(110) under SiO₂ (started beside Si64)", "HSE06": 0.87, "HISS": 0.7, "r²SCAN": 1.06}, {"member": "1.7 Å into the Si from interface 1, Si(110) under SiO₂ (started beside Si112)", "HSE06": 0.35, "HISS": 0.15, "r²SCAN": 0.56}, {"member": "1.3 Å into the Si from interface 1, Si(110) under SiO₂ (started beside Si101)", "HSE06": 0.47, "HISS": 0.28, "r²SCAN": 0.67}, {"member": "0.6 Å into the Si from interface 1, Si(110) under SiO₂ (started beside O177)", "note": "In HSE06's charge 0 and −1 the defect's rebonding has left Si101 short of a bond, about 5 Å away and 3.0 Å into the Si from interface 1, Si(110) under SiO₂. In charge 0 an unpaired electron is centred there. A carrier on such an atom counts as staying at the defect, but the place given and the model of the images don't follow it there. "}, {"member": "0.1 Å into the amorphous SiO₂ from interface 1, Si(110) under SiO₂ (started beside O176)", "note": "In HSE06's charge 0 the defect's rebonding has left Si119 short of a bond, about 4 Å away and 1.1 Å into the Si from interface 1, Si(110) under SiO₂. In charge 0 an unpaired electron is centred there. A carrier on such an atom counts as staying at the defect, but the place given and the model of the images don't follow it there. ", "HSE06": 0.2, "HISS": -0.01, "r²SCAN": 0.41}, {"member": "0.1 Å into the amorphous SiO₂ from interface 1, Si(110) under SiO₂ (started beside O161)", "HSE06": 0.24, "HISS": 0.02, "r²SCAN": 0.46}, {"member": "6.1 Å into the amorphous SiO₂ from interface 1, Si(110) under SiO₂ (started beside O209)", "note": "In HSE06's charge −1 the defect's rebonding has left Si113 short of a bond, about 5 Å away and 0.8 Å into the Si from interface 1, Si(110) under SiO₂. A carrier on such an atom counts as staying at the defect, but the place given and the model of the images don't follow it there. ", "HSE06": 0.73, "HISS": 0.55, "r²SCAN": 1.11}]}, {"quantity": "the level +1/0, in eV over the valence edge of Si", "methods_and_checks": ["Plane-wave PAW DFT, with waves that fade out about a cutoff of 510 eV and end at 561, the one k-point (¼, ¼, ¼) and 0.01 eV of Gaussian smearing. The meta-GGA r²SCAN and the screened hybrid HSE06 each relaxed all the atoms, at a fixed lattice. Each cell is a periodic stack of 200 to 350 atoms or so, and a charge's images are corrected for in a model of layered dielectrics. Each charge has the lowest form that a search found near that site with the charge kept at the defect. Where a level lies outside the stack's gap, one of its charges is only metastable, and may lie several eV over a form that gives its carrier to the bands. A layer's band edges are calculated apart, in the same functional on a k-mesh, and lined up by the potential at its inner atoms. They are the bulk material's, and lack a thin layer's confinement, though a monolayer's are those of the lone sheet. A crystal's have r²SCAN's shift from spin–orbit coupling, which nothing else has, and a glass's lie in the tails of its bands. Against 10 measured levels of dangling bonds at Si and SiC under SiO₂, HSE06 was 0.58 eV off on average (28% of the gap). That failed our check, as it did no better between like cases than predicting no change. On Si its +1/0 levels were on average 0.31 eV too low (28%), and its 0/−1 levels 0.13 eV too high (12%). On SiC those of a C adatom over a second-layer C, which may not be the measured centre, were 2.01 eV too high (62%). Against 46 measured levels of main-group defects in bulk crystals, placed in the middle of such stacks' channels, HSE06 gave a value for 43, and was 0.13 eV off on average (7% of the gap). That missed our marks, but beat predicting no change between like cases. Against 24 measured levels of transition metals placed likewise, HSE06 was 0.18 eV off on average (13% of the gap). That passed our check. Against 9 measured levels in insulators, which are less surely assigned, HSE06 gave a value for 7, and was 0.54 eV off on average (8% of the insulator's calculated gap), mostly too low. That missed our marks, but beat predicting no change between like cases. Against 36 measured valence offsets at insulators, HSE06 was 0.73 eV off on average (36% of their size), mostly too low. That missed our marks, but beat predicting no change between like cases. HSE06's isotropic hyperfine couplings were a median of 22% from 9 measured ones. That missed our marks, but beat predicting no change between like cases."], "members": [{"member": "in charge +1, 7.8 Å into the Si from interface 1, Si(110) under SiO₂; in charge 0, 7.7 Å into the Si from interface 1, Si(110) under SiO₂ (started beside Si64)", "note": "In HSE06 these two charges are never the lowest together.", "HSE06": 0.96, "HISS": 1.23, "TASK": 0.74, "r²SCAN": 0.66}, {"member": "in charge +1, 1.3 Å into the Si from interface 1, Si(110) under SiO₂; in charge 0, 2.2 Å into the Si from interface 1, Si(110) under SiO₂ (started beside Si101)", "note": "In HSE06 these two charges are never the lowest together.", "HSE06": 1.25, "HISS": 1.49, "TASK": 1.07, "r²SCAN": 0.94}, {"member": "in charge +1, 1.7 Å into the Si from interface 1, Si(110) under SiO₂; in charge 0, 1.5 Å into the Si from interface 1, Si(110) under SiO₂ (started beside Si112)", "note": "In HSE06 these two charges are never the lowest together.", "HSE06": 1.3, "HISS": 1.52, "TASK": 1.16, "r²SCAN": 0.99}, {"member": "in charge +1, 0.1 Å into the amorphous SiO₂ from interface 1, Si(110) under SiO₂; in charge 0, 0.3 Å into the Si from interface 1, Si(110) under SiO₂ (started beside O176)", "note": "In HSE06 these two charges are never the lowest together. In HSE06's charge 0 the defect's rebonding has left Si119 short of a bond, about 4 Å away and 1.1 Å into the Si from interface 1, Si(110) under SiO₂. In charge 0 an unpaired electron is centred there. A carrier on such an atom counts as staying at the defect, but the place given and the model of the images don't follow it there. ", "HSE06": 1.29, "HISS": 1.49, "TASK": 1.1, "r²SCAN": 0.98}, {"member": "in charge +1, 0.1 Å into the amorphous SiO₂ from interface 1, Si(110) under SiO₂; in charge 0, 0.2 Å into the Si from interface 1, Si(110) under SiO₂ (started beside O161)", "note": "In HSE06 these two charges are never the lowest together."}, {"member": "in charge +1, 0.6 Å into the Si from interface 1, Si(110) under SiO₂; in charge 0, 1.3 Å into the amorphous SiO₂ from interface 1, Si(110) under SiO₂ (started beside O177)", "note": "In HSE06 these two charges are never the lowest together. In HSE06's charge 0 and −1 the defect's rebonding has left Si101 short of a bond, about 5 Å away and 3.0 Å into the Si from interface 1, Si(110) under SiO₂. In charge 0 an unpaired electron is centred there. A carrier on such an atom counts as staying at the defect, but the place given and the model of the images don't follow it there. ", "TASK": 0.59}, {"member": "in charge +1, 6.1 Å into the amorphous SiO₂ from interface 1, Si(110) under SiO₂; in charge 0, 4.4 Å into the amorphous SiO₂ from interface 1, Si(110) under SiO₂ (started beside O209)", "note": "In HSE06 these two charges are never the lowest together. In HSE06's charge −1 the defect's rebonding has left Si113 short of a bond, about 5 Å away and 0.8 Å into the Si from interface 1, Si(110) under SiO₂. A carrier on such an atom counts as staying at the defect, but the place given and the model of the images don't follow it there. ", "HSE06": 1.6, "HISS": 1.76, "r²SCAN": 1.15}]}, {"quantity": "the formation energy of charge 0, in eV, with atoms exchanged with their elements", "methods_and_checks": ["Plane-wave PAW DFT, with waves that fade out about a cutoff of 510 eV and end at 561, the one k-point (¼, ¼, ¼) and 0.01 eV of Gaussian smearing. The meta-GGA r²SCAN and the screened hybrid HSE06 each relaxed all the atoms, at a fixed lattice. Each cell is a periodic stack of 200 to 350 atoms or so, and a charge's images are corrected for in a model of layered dielectrics. Each charge has the lowest form that a search found near that site with the charge kept at the defect. Where a level lies outside the stack's gap, one of its charges is only metastable, and may lie several eV over a form that gives its carrier to the bands. A layer's band edges are calculated apart, in the same functional on a k-mesh, and lined up by the potential at its inner atoms. They are the bulk material's, and lack a thin layer's confinement, though a monolayer's are those of the lone sheet. A crystal's have r²SCAN's shift from spin–orbit coupling, which nothing else has, and a glass's lie in the tails of its bands. Against 10 measured levels of dangling bonds at Si and SiC under SiO₂, HSE06 was 0.58 eV off on average (28% of the gap). That failed our check, as it did no better between like cases than predicting no change. On Si its +1/0 levels were on average 0.31 eV too low (28%), and its 0/−1 levels 0.13 eV too high (12%). On SiC those of a C adatom over a second-layer C, which may not be the measured centre, were 2.01 eV too high (62%). Against 46 measured levels of main-group defects in bulk crystals, placed in the middle of such stacks' channels, HSE06 gave a value for 43, and was 0.13 eV off on average (7% of the gap). That missed our marks, but beat predicting no change between like cases. Against 24 measured levels of transition metals placed likewise, HSE06 was 0.18 eV off on average (13% of the gap). That passed our check. Against 9 measured levels in insulators, which are less surely assigned, HSE06 gave a value for 7, and was 0.54 eV off on average (8% of the insulator's calculated gap), mostly too low. That missed our marks, but beat predicting no change between like cases. Against 36 measured valence offsets at insulators, HSE06 was 0.73 eV off on average (36% of their size), mostly too low. That missed our marks, but beat predicting no change between like cases. HSE06's isotropic hyperfine couplings were a median of 22% from 9 measured ones. That missed our marks, but beat predicting no change between like cases."], "members": [{"member": "7.7 Å into the Si from interface 1, Si(110) under SiO₂ (started beside Si64)", "HSE06": 1.84, "HISS": 1.93, "r²SCAN": 1.72}, {"member": "2.2 Å into the Si from interface 1, Si(110) under SiO₂ (started beside Si101)", "HSE06": 1.72, "HISS": 1.77, "r²SCAN": 1.61}, {"member": "1.5 Å into the Si from interface 1, Si(110) under SiO₂ (started beside Si112)", "HSE06": 1.65, "HISS": 1.67}, {"member": "0.3 Å into the Si from interface 1, Si(110) under SiO₂ (started beside O176)", "note": "In HSE06's charge 0 the defect's rebonding has left Si119 short of a bond, about 4 Å away and 1.1 Å into the Si from interface 1, Si(110) under SiO₂. In charge 0 an unpaired electron is centred there. A carrier on such an atom counts as staying at the defect, but the place given and the model of the images don't follow it there. ", "HSE06": 1.49, "HISS": 1.48}, {"member": "0.2 Å into the Si from interface 1, Si(110) under SiO₂ (started beside O161)"}, {"member": "1.3 Å into the amorphous SiO₂ from interface 1, Si(110) under SiO₂ (started beside O177)", "note": "In HSE06's charge 0 and −1 the defect's rebonding has left Si101 short of a bond, about 5 Å away and 3.0 Å into the Si from interface 1, Si(110) under SiO₂. In charge 0 an unpaired electron is centred there. A carrier on such an atom counts as staying at the defect, but the place given and the model of the images don't follow it there. ", "HSE06": 1.46, "HISS": 1.45, "r²SCAN": 1.32}, {"member": "4.4 Å into the amorphous SiO₂ from interface 1, Si(110) under SiO₂ (started beside O209)", "note": "In HSE06's charge −1 the defect's rebonding has left Si113 short of a bond, about 5 Å away and 0.8 Å into the Si from interface 1, Si(110) under SiO₂. A carrier on such an atom counts as staying at the defect, but the place given and the model of the images don't follow it there. ", "HSE06": 2.32, "HISS": 2.31, "r²SCAN": 2.26}]}]}